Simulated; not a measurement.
{"formula": "CuScO2", "space_group": "R-3m", "property": "spin–orbit splittings at the band edges", "method": {"name": "r²SCAN with spin–orbit coupling", "program": "dft", "known_error": "In our tests on 11 semiconductors with no atom heavier than tellurium, r²SCAN's split-off energies were typically 5% under the measured ones (in Carrier and Wei, arXiv:cond-mat/0403409), while its gaps are usually too narrow, and its spin splittings have had only one test against measurement (Sakano et al., arXiv:1205.3005)."}, "notes": ["The bands, and so the gap, were made self-consistent with spin–orbit coupling, with no atom moved.", "The crystal has an inversion, which with time reversal keeps every level twofold, so no band's spins are split.", "Coordinates of k are in the reciprocal axes of the conventional cell.", "The remaining notes are on the crystal's structure and ground state.", "r²SCAN binds monovalent Cu in oxides too weakly against divalent Cu and the metal, by about 0.1 eV for each Cu atom in our test against measurement. So it makes Cu₂O unstable against CuO and Cu, though the real one is stable.", "r²SCAN puts Cu's and Ag's filled d levels too high, so such a compound's gap is typically 0.8 to 1.5 eV too narrow, and can close."], "values": {"r²SCAN_gap_without_the_coupling_eV": 2.47, "r²SCAN_gap_with_the_coupling_eV": 2.45, "valence_top_at": "zone-boundary point k = (0.5, 0, 0.5)", "conduction_bottom_at": "zone-boundary point k = (0.5, 0, 0.5)", "valence_spin_splitting_meV": 0, "valence_spin_splitting_coefficient_α_eV_Å": 0, "conduction_spin_splitting_meV": 0, "conduction_spin_splitting_coefficient_α_eV_Å": 0}, "measured": ["Measured: optical gap 3.88 eV (3-layer polytype, powder, UV-vis absorption spectra)."], "structure": {"cell": {"a": 3.216, "c": 17.031}, "sites": [["Cu", "3a", 0, 0, 0], ["Sc", "3b", 0, 0, 0.5], ["O", "6c", 0, 0, 0.107]], "relaxed_in": "r²SCAN", "starting_structure": "a measured one from the Crystallography Open Database"}, "ground_state": {"method": "r²SCAN", "program": "dft", "energy_above_hull_meV_per_atom": 12, "magnetic_order": "none"}, "notes_on_the_results": {"notes": ["Without the coupling, neither edge is a threefold level that lies clear of the other bands, so no split-off energy is given."]}, "run_times": {"this_property": ["r²SCAN+SOC single point with band energies (4 atoms, 196 k-points, with a search for the band edges): 30 s on 4 vCPUs (Intel Xeon)."]}}